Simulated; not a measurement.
{"formula": "SmZnTl", "space_group": "P6_3/mmc", "property": "surface energy and work function", "of": {"face": "(2 0 -2 3)", "terminations": ["half a plane of Zn, with Sm at 0.13 Å beneath it as cut", "half a plane of Zn, with Tl at 0.53 Å beneath it as cut"]}, "method": {"name": "r²SCAN on a slab", "program": "our DFT code", "known_error": "In our r²SCAN tests, work functions were 0.2 eV too low on average and up to 0.7 (37 faces of 16 crystals), and five elements' mean surface energies within 21% of measurement; compounds' are untested."}, "notes": ["The surface stress is rough: in our test on one face of a metal, it went from 0.8 to 1.9 N/m with the mesh and the thickness.", "The cut leaves half of one plane on each side, and a face that ends in a whole plane can have very different values.", "The cut breaks 13.2 Sm–Zn (3.30 Å), 12.1 Sm–Tl (3.30 Å), 6.1 Zn–Tl (2.69 Å) and 3.3 Sm–Sm (3.80 Å) bonds per nm², for the two new faces together.", "The slab's two sides differ, so its energy and stress are their means, and any pair of numbers is in the order of the terminations.", "The slab is bare and stoichiometric. A learned potential (PET-OMat) chose its cut and starting positions, from which r²SCAN relaxed it, with its middle held. A reconstruction may have been missed, and no other thickness was tried.", "The values leave out spin–orbit coupling.", "The remaining notes are on the crystal's structure and ground state.", "A real form can lie above another if it is made at high pressure or temperature. DFT can also misrank two forms, as r²SCAN puts rutile above anatase, and hcp Co above bcc.", "Sm is calculated as trivalent, with its 4f electrons held in the core, so their moment and levels are left out. Its PAW file is pslibrary's, regenerated with an added f projector that was set by agreement with VASP.", "The ground state's values with spin–orbit coupling are our DFT code's without it, plus the changes that VASP finds in r²SCAN, since our DFT code can't add it with our PAW files that hold 4f electrons in the core."], "caution": "Some of these results are doubtful; see the notes after them.", "structure": {"cell": {"a": 4.667, "c": 7.591}, "sites": [["Sm", "2a", 0, 0, 0], ["Zn", "2c", "1/3", "2/3", 0.25], ["Tl", "2d", "1/3", "2/3", 0.75]], "relaxed_in": "r²SCAN", "starting_structure": "a calculated one from the Materials Project", "slab": {"atoms": 84, "thickness_A": 11.1, "surface_cell": {"a": 9.33, "b": 19.57, "gamma": 83.2}}}, "values": {"mean_surface_energy_J_per_m2": 1.07, "work_function_eV": [3.52, 3.79], "mean_tensile_surface_stress_averaged_over_directions_N_per_m": 0.7, "outer_atoms_move_out_from_slab_middle_A": [{"Zn": -0.32}, {"Zn": -0.59}]}, "ground_state": {"method": "r²SCAN", "program": "our DFT code", "energy_above_hull_meV_per_atom": 48, "magnetic_order_without_4f_moments": "none"}, "notes_on_the_results": {"notes": ["Relaxing forms new Zn–Tl bonds of 2.81 Å in place of severed ones.", "Relaxed in a learned potential, the crystal itself gains a little by distorting, which may have lowered this surface energy by up to 0.09 J/m².", "Another cut of this face gives 1.03 J/m², as the mean of its two sides.", "Another cut of this face gives 1.1 J/m².", "The remaining notes are on the crystal's structure and ground state.", "The crystal lies 48 meV per atom above another structure of this formula, one from OQMD in space group P6_3mc."]}, "run_times": {"this_property": ["The learned potential PET-OMat, first guess at the structure, which DFT may not use (6 atoms): 9 s on 4 vCPUs (Intel Xeon).", "The learned potential PET-OMat, screening and relaxations of candidate slabs, 4 runs (at most 112 atoms): from 51 s (1 face) to 3.3 min (13 faces) on 16 vCPUs (Intel Xeon), summing to 6.5 min.", "Our DFT code, r²SCAN relaxation in a fixed cell, 7 runs (cell with vacuum): from 55 s (48 atoms, 15 k-points, 5 steps) to 6.6 min (60 atoms, 15 k-points, 9 steps) on 16 vCPUs (AMD EPYC), summing to 21 min.", "Our DFT code, r²SCAN single point, 11 runs: from 26 s (12 atoms, 756 k-points) to 4.0 min (84 atoms, 18 k-points, cell with vacuum) on 16 vCPUs (AMD EPYC), summing to 20 min.", "Our DFT code, r²SCAN single point (6 atoms, 1,512 k-points): 80 s on 4 vCPUs (AMD EPYC).", "Together these used 13 vCPU-hours.", "These runs were for 7 cuts of its faces together."]}}